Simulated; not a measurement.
{"property": "adsorption energy beyond DFT", "adsorbate": "GaMe3", "adsorbate_name": "trimethylgallium", "adsorbate_formula": "C3H9Ga", "surface": "bare anatase TiO₂(101)", "series": ["Adsorption of compounds of Ga on bare anatase TiO₂(101), changing the ligands", "Adsorption of the compounds MMe3 on bare anatase TiO₂(101), changing the central atom M", "Adsorption of GaMe3 on bare oxides, changing the oxide", "Adsorption of GaMe3 on bare TiO₂ and SrTiO₃, changing the form and face"], "definition": "The energy of the slab with one adsorbate, less those of the relaxed clean slab and the free adsorbate, so that a negative one means binding. It has no zero-point, thermal or spin–orbit term.", "slab": "The slab was cut from the bulk crystal, with 4 corrugated layers, of which the lowest is held. Its back is bare and relaxed. Its cell has 96 O and 48 Ti, and one adsorbate on one side, which is 0.86 per nm².", "structures": "A value beyond DFT is from single points on r²SCAN+rVV10's lattice and structures, and not at its own minimum. The structure with the adsorbate is the lowest found in which it stays whole, from poses that learned potentials proposed. Its Ga is bonded to 1 O of the surface.", "methods": {"RPA": "Exact exchange and the RPA's correlation on PBEsol's orbitals, with PAW, cutoffs of 570 eV for the orbitals and 200 eV for the response, and the DFT code's own corrections for that cutoff and for the mesh. It takes the whole slab, without spin, in a cell 28 Å high, with the Γ point, and the free adsorbate in a box. rSE adds renormalised single excitations.", "the functionals": "Plane-wave PAW DFT, with a dipole correction and Gaussian smearing of 0.01 eV, extrapolated to none. r²SCAN+rVV10 relaxed the slabs at a cutoff of 570 eV with the Γ point. rev-vdW-DF2, RPBE-D3, HSE06-D3 and ωB97M-V are self-consistent single points on those structures, at 510 eV (570 for ωB97M-V). D3 is the dftd3 library's, with zero damping for RPBE and Becke–Johnson damping for HSE06. The free adsorbate is in a box, at Γ, relaxed from a conformer that the learned potential OrbMol chose. The DFT code's cutoffs are the middle of a smooth edge, and its single points have its search for lower electronic states. The slab's runs have no spin, and that with the adsorbate was tested for a magnetic state."}, "known_errors": {"beyond DFT": "This sort of face and adsorbate is unchecked against measurements. Against 13 measured energies of small molecules on bare TiO₂, RPA+rSE erred by 0.23 eV (29%) on average, nearly all by binding too strongly, which missed our marks; RPA erred by 0.06 eV (8%) on average, which met our marks; r²SCAN+rVV10 erred by 0.14 eV (18%) in the same cases. rSE can overshoot in bonds to a metal with an empty d shell. In 76 adsorptions on covalent faces, mostly weak ones (with a median of 0.4 eV), correcting a cluster to CCSD(T) moved RPA+rSE by 0.03 eV (6%) on average, and the RPA alone lay 0.09 eV (17%) from the result. In tests of convergence alone, a finer mesh or a higher response cutoff moved the RPA by 0.01 eV (1%) on average.", "the functionals": "Against 25 measured energies of small molecules on bare MgO, TiO₂ and ZnO, r²SCAN+rVV10 passed our check. It missed them by 0.12 eV on average (20% of their mean), always binding too strongly, and changes between like cases by 0.08 eV (23%). The other methods' errors in the energies were 9% in rev-vdW-DF2, 17% in RPBE-D3, 24% in HSE06-D3 and 19% in ωB97M-V. None of those adsorbates had Ga, so this case counts as unchecked. In 76 adsorptions of molecules on silicon and, less often, its oxide and nitride, mostly weak ones, the mean differences from our values corrected to CCSD(T) were 8% (0.05 eV) for r²SCAN+rVV10, 10% for rev-vdW-DF2, 12% for ωB97M-V, 15% for RPBE-D3 and 17% for HSE06-D3. In 70 random cases, two searches that were at least as thorough as this one differed by over 0.05 eV in five (by up to 1.2 eV, or about 50%), and in a sixth only one of them found a minimum with the molecule whole. So a lower structure is missed in a few per cent or more. In 25 cases, 1.3 to 2 times the area moved the energy by 0.02 eV on average (1%), and 0.19 at most. In 27 cases on nine crystalline faces, a slab half as thick again moved it by 0.01 eV on average (1%) and 0.08 at most, but on rutile TiO₂(110) the thickness moved it by up to 0.3 eV (12%)."}, "adsorption_energy_eV": {"RPA+rSE": -1.35, "RPA": -0.86, "r²SCAN+rVV10": -1.13, "rev-vdW-DF2": -0.85, "RPBE-D3": -1.0, "HSE06-D3": -1.21, "ωB97M-V": -1.11}, "agreement": "All the methods agree on the sign.", "parts_of_RPA+rSE_eV": {"without_correlation": 0.42, "RPA_correlation": -1.28, "single_excitations": -0.49}, "structure": {"about": "In Å, from the slab's nearest atom, with z along the outward normal.", "cell_ang": [[11.325, 0.0, 0.0], [0.0, 10.247, 0.0], [0.0, 0.0, 34.0]], "adsorbate": ["Ga 0.00 0.89 1.94", "C -0.01 -0.84 2.87", "H -0.01 -0.73 3.95", "H 0.88 -1.43 2.61", "H -0.90 -1.42 2.60", "C -1.65 2.00 1.84", "H -2.39 1.56 1.16", "H -1.39 3.03 1.55", "H -2.15 2.10 2.80", "C 1.65 1.99 1.84", "H 2.14 2.09 2.81", "H 2.39 1.55 1.17", "H 1.40 3.03 1.56"], "nearest_atoms_of_the_slab": ["O 0.00 0.00 0.00", "Ti -1.91 3.45 -0.78", "O 3.78 -0.05 -0.01", "O -3.78 -0.05 -0.01", "Ti 1.91 3.45 -0.79", "O -1.88 5.08 0.05", "O 1.88 5.08 0.05", "O 0.00 2.97 -0.71", "O -1.89 1.52 -1.45", "O 1.89 1.52 -1.45", "O -3.79 2.95 -0.64", "O 3.79 2.95 -0.64", "Ti -3.78 1.12 -1.44", "Ti 3.78 1.12 -1.44", "Ti 0.00 1.17 -1.50", "O -1.89 -2.15 -0.63", "O 1.89 -2.15 -0.63", "Ti 0.00 -1.65 -0.86"]}, "run_times": ["the RPA on PBEsol's orbitals, in the DFT code, 2 runs (144 to 157 atoms): 79 to 85 s each on one H200.", "the RPA on PBEsol's orbitals, for the free adsorbate, in the DFT code (13 atoms): 46 s on one H100."]}